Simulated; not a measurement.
{"formula": "MnP2O7", "space_group": "P6_3/m", "property": "magnetic ground state among collinear orders", "method": {"name": "r²SCAN+U (U = 1.7 eV on Mn)", "program": "dft", "known_error": "On oxides and halides with a U in our tests, it told rightly whether a magnet has a net moment or is an antiferromagnet in 158 of 184, missed measured ordered moments by 0.3 μB on average, and gave an order to 10 of 11 that really have none. Its competing phases and elements may have used any of our builds. Put on one zero, their energies agreed within 0.13 meV per atom in nine of ten, but about one magnetic run in fifty ended in another state."}, "notes": ["The moments are spins alone, and a site's is that within a sphere whose radius is about 0.4 of its atom's shortest bond.", "In our tests on oxides, the gap in r²SCAN with a U missed measured ones by 0.5 eV on average, and was about as often too wide as too narrow."], "caution": "Some of these results are doubtful; see the notes after them.", "values": {"magnetic_order": "ferromagnetic", "kind_of_order_is_decided_in_this_method": false, "net_moment_μB_per_formula_unit": 3.0, "magnetisation_T": 0.29, "site_moments_μB": {"Mn": 2.58}, "list_of_orders": [{"order": "parallel spins", "energy_meV_per_magnetic_atom": 0}, {"order": "spins opposed in none of the Mn–Mn pairs at 4.80 Å and half at 6.15 Å", "energy_meV_per_magnetic_atom": 0.2}, {"order": "spins opposed in none of the Mn–Mn pairs at 4.80 Å and all at 6.15 Å", "energy_meV_per_magnetic_atom": 0.4}, {"order": "spins opposed in 1/3 of the Mn–Mn pairs at 4.80 Å and none at 6.15 Å", "energy_meV_per_magnetic_atom": 1.1}]}, "structure": {"cell": {"a": 4.795, "c": 12.298}, "sites": [["Mn", "2b", 0, 0, 0], ["P", "4f", "1/3", "2/3", 0.1225], ["O", "2c", "1/3", "2/3", 0.25], ["O", "12i", 0.0527, 0.3409, 0.0897]], "relaxed_in": "r²SCAN+U (U = 1.7 eV on Mn)", "starting_structure": "a calculated one from the Materials Project"}, "ground_state": {"method": "r²SCAN+U", "program": "dft", "energy_above_hull_meV_per_atom": 9}, "notes_on_the_results": {"notes": ["By their coarse meshes of k-points, the list's energies can be several meV off.", "The crystal lies 9 meV per atom above another structure of this formula, one from the Materials Project in space group P-1.", "The magnetic order is undecided, since the lowest states are too close to rank with confidence. One of them has opposed spins and no net moment, and the values are for another.", "This is the lowest state found from eight collinear starts. The list's distances and energies, per Mn, are from rougher runs with fewer k-points, on the structure relaxed from parallel spins. With the full k-points, and relaxed only where that promised a gain, the best other state of short period (spins opposed in none of the pairs at 4.80 Å and all at 6.15 Å) lies 0.4 meV per Mn higher. An order that turns over less often, as with two layers up and two down, or unevenly, as with one spin in four, lies closer to parallel spins, at +0.2 meV per Mn with the full k-points, but isn't counted as the best other state. The gap depends on the order: in r²SCAN+U and on the same k-points, another state, with opposed spins and no net moment, has a gap that is 0.08 eV wider. In the rougher runs, an opposed order at +0.4 meV per Mn has a gap in r²SCAN+U that is 0.16 eV wider than parallel spins'. The list leaves out further states, from +2.2 up."]}}